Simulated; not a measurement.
{"formula": "NbVMn", "space_group": "Imma", "property": "orbital make-up of the electronic states", "method": {"name": "r²SCAN, with Löwdin's projections of the states", "program": "our DFT code", "known_error": "In our tests on 61 crystals, our DFT code and VASP agreed within 0.05 eV on a centre and 1 point on a share nine times in ten, but another choice of orbitals often changes a share by 10 to 60% of itself, and typically moves a centre by 0.1 eV, or by 0.3 for an early metal's d and 0.7 for a metal's p."}, "notes": ["Our DFT code projects the states on free atoms' orbitals, made orthogonal by Löwdin's method, and our own script averages over energy, so counts and shares are approximate.", "A shell's centre is the mean energy of the middle 80% of its filled states, over all its element's atoms, and its marks are the means around their 10% and 90% points. Its count includes its share of the bonds, so a formally empty shell has one too.", "Energies are from the Fermi level, and states are counted down to −12 eV, or −17 for Nb 4d and V 3d. A shell may have gaps between its marks, so its centre is a mean and needn't be a level. Weight in a distant band can pull a mark far out, and the centre too.", "Densities of states are of both spins, and are converged to about 5%, except beside narrow peaks and in dips. Those at the Fermi level are averaged over about 0.1 eV, so beside a steep edge they take in its tail.", "The rest of the states lies in shells that aren't named, such as most elements' outer s, or in no orbital, as between the atoms. Most metals' empty p shells aren't projected on, so their neighbours' counts and shares take in part of that weight.", "The remaining notes are on the crystal's structure and ground state.", "r²SCAN can give a metal moments that are too large, or that the real one lacks, and can choose the wrong order."], "caution": "The crystal's structure or ground state is in some doubt; see the notes after the results.", "structure": {"cell": {"a": 4.947, "b": 5.068, "c": 6.935}, "sites": [["Nb", "4e", 0, 0.25, 0.6271], ["V", "4c", 0.25, 0.25, 0.25], ["Mn", "4a", 0, 0, 0]], "relaxed_in": "r²SCAN", "starting_structure": "a calculated one from the Alexandria database"}, "values": {"filled_shells": {"Nb 4d": {"electrons_per_atom": 4.3, "centre_eV": -2.02, "lower_mark_eV": -3.9, "upper_mark_eV": -0.7}, "V 3d": {"electrons_per_atom": 4.0, "centre_eV": -1.82, "lower_mark_eV": -3.6, "upper_mark_eV": -0.6}, "Mn 3d": {"electrons_per_atom": 5.8, "centre_eV": -2.2, "lower_mark_eV": -3.7, "upper_mark_eV": -0.8}}, "states_at_the_fermi_level_per_eV_per_atom": 0.6, "mean_states_per_eV_per_atom_in_ranges_from_the_fermi_level": {"−1.5 to 0 eV": 1.27, "−0.3 to 0 eV": 0.59, "0 to 0.3 eV": 0.66, "0 to 1.5 eV": 1.06}, "shares_at_the_fermi_level_percent": {"V 3d": 33, "Nb 4d": 30, "Mn 3d": 27, "the rest": 11}, "states_at_the_fermi_level_per_eV_per_atom_of_its_element": {"Nb 4d": 0.53, "V 3d": 0.59, "Mn 3d": 0.48}}, "ground_state": {"method": "r²SCAN", "program": "our DFT code", "energy_above_hull_meV_per_atom": 48, "magnetic_order": "antiferromagnetic"}, "notes_on_the_results": {"notes": ["Within 1.5 eV of the Fermi level the density of states, per eV and atom and averaged over about 0.1 eV, is highest (2.03) at −1.05 eV. It stays above half of that from −2.73 to −0.58 eV, which reaches beyond those 1.5 eV. Within 1.5 eV of the Fermi level it is lowest (0.57) at −0.15 eV.", "The remaining notes are on the crystal's structure and ground state.", "In its magnetic order, a distortion strains the crystal by up to 0.4%, which is averaged out in the structure that is given."]}, "run_times": {"this_property": ["Our DFT code, r²SCAN single point with density of states (12 atoms, 320 k-points, 1,800-point k-mesh for the density of states, spin-polarised): 2.0 min on 16 vCPUs (Intel Xeon)."]}}